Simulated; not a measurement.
{"formula": "NbWMo2B4", "space_group": "Amm2", "property": "surface energy and work function", "of": {"face": "(1 0 2)", "terminations": ["Mo, with 2 B at 0.29 Å and Nb at 0.58 Å beneath it as cut", "W, with 2 B at 0.30 Å beneath it as cut"]}, "method": {"name": "r²SCAN on a slab", "program": "dft", "known_error": "In our r²SCAN tests, work functions were 0.2 eV too low on average and up to 0.7 (37 faces of 16 crystals), and five elements' mean surface energies within 21% of measurement; compounds' are untested."}, "notes": ["The surface stress is rough: in our test on one face of a metal, it went from 0.8 to 1.9 N/m with the mesh and the thickness.", "The slab's two sides differ, so its energy and stress are their means, and any pair of numbers is in the order of the terminations.", "The slab is bare and stoichiometric. A learned potential (PET-OMat) chose its cut and starting positions, from which r²SCAN relaxed it, with its middle held. A reconstruction may have been missed, and no other thickness was tried.", "The values leave out spin–orbit coupling."], "values": {"mean_surface_energy_J_per_m2": 3.34, "work_function_eV": [4.49, 4.71], "mean_tensile_surface_stress_averaged_over_directions_N_per_m": 2.9, "outer_atoms_move_out_from_slab_middle_A": [{"Mo": -0.14}, {"W": -0.16}]}, "structure": {"cell": {"a": 6.196, "b": 3.19, "c": 8.547}, "sites": [["Nb", "2a", 0, 0, 0], ["W", "2b", 0.5, 0, 0.0025], ["Mo", "4c", 0.2537, 0, 0.2912], ["B", "2a", 0, 0, 0.7054], ["B", "2b", 0.5, 0, 0.7072], ["B", "4c", 0.2524, 0, 0.5874]], "relaxed_in": "r²SCAN", "starting_structure": "a calculated one, made by putting other elements into a structure from the Materials Project or the Crystallography Open Database and relaxing it with the learned potential PET-OMat", "slab": {"atoms": 24, "thickness_A": 10.6, "surface_cell": {"a": 3.19, "b": 7.69, "gamma": 78.0}}}, "ground_state": {"method": "r²SCAN", "program": "dft", "energy_above_hull_meV_per_atom": 6, "magnetic_order": "none"}, "notes_on_the_results": {"notes": ["The cut breaks 20.8 Mo–B (2.36 to 2.53 Å), 16.7 W–B (2.33 to 2.37 Å), 12.5 Nb–Mo (2.86 to 2.94 Å), 8.3 W–Mo (2.90 Å), 4.2 B–B (1.84 Å), 4.2 Mo–Mo (3.14 Å), 4.2 Nb–B (2.52 Å) and 4.2 Nb–W (3.10 Å) bonds per nm², for the two new faces together.", "Another cut of this face gives 3.33 J/m², as the mean of its two sides."]}, "run_times": {"this_property": ["The learned potential PET-OMat, first guess at the structure, which DFT may not use (8 atoms): 9 s on 4 vCPUs (AMD EPYC).", "The learned potential PET-OMat, screening and relaxations of candidate slabs, 4 runs (at most 112 atoms): from 40 s (1 face) to 3.4 min (13 faces) on 16 vCPUs, summing to 5.7 min.", "r²SCAN relaxation in a fixed cell, 4 runs (24 atoms, cell with vacuum): from 21 s (72 k-points, 5 steps) to 44 s (144 k-points, 5 steps) on 16 vCPUs (AMD EPYC), summing to 2.4 min.", "r²SCAN single point, 7 runs: from 15 s (8 atoms, 2,448 k-points) to 55 s (24 atoms, 136 k-points, cell with vacuum) on 16 vCPUs (AMD EPYC), summing to 3.7 min.", "Together these used 3.1 vCPU-hours.", "These runs were for 4 cuts of its faces together."]}}